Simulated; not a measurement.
{"formula": "AgGaS2", "space_group": "I-42d", "property": "second-order optical susceptibility", "method": {"name": "r²SCAN perturbation theory to third order, for the electrons at low frequency with the ions held", "program": "The DFT code, with our own scripts for the figures over directions", "known_error": "In our tests on 17 crystals with gaps over 1.5 eV in r²SCAN, a main entry was typically 15% from the one measured with infrared light and at worst 3 times it, in NaNO₂, and small entries were far rougher."}, "notes": ["The response has local fields but no excitons, and keeps r²SCAN's own gap, which is about 1.6 eV on its k-mesh, though a mesh can miss the band edges.", "d is half of χ⁽²⁾, in Voigt's notation with x, y and z along a, b and c. Symmetry, and Kleinman's at low frequency, gives the entries that aren't listed, and all change sign in the inverted crystal.", "A powder's d is Kurtz and Perry's root mean square over orientations, which ignores phase matching. The largest d is a size, without its sign.", "Miller's ratio is the powder's d over the cube of the mean linear susceptibility.", "The remaining notes are on the crystal's structure and ground state.", "r²SCAN puts Cu's and Ag's filled d levels too high, so such a compound's gap is typically 0.6 to 1.1 eV too narrow, and can close."], "caution": "Some of these results are doubtful; see the notes after them.", "values": {"powder_d_pm_per_V": 13.1, "largest_d_with_pump_and_harmonic_polarised_alike_pm_per_V": 17.8, "light_polarised_for_that_d": "at θ = 55° from z and φ = 45° from x", "d_pm_per_V": {"d14": 15.4}, "refractive_indices_for_light_polarised": {"across c": 2.52, "along c": 2.46}, "miller_ratio_pm_per_V": 0.09}, "measured": ["Measured: refractive index 2.5748 (at 600 nm, in the basal plane, prism).", "Measured: refractive index 2.399 (at 1064 nm, along c, 298 K).", "Measured: refractive index 2.29 (single crystal, at 10600 nm, along c, 293 K).", "Measured: refractive index 2.52 (single crystal, at 694 nm, in the basal plane, 293 K).", "Measured: refractive index 2.5116 (single crystal, at 625 nm, along c, 293 K)."], "structure": {"cell": {"a": 5.756, "c": 10.392}, "sites": [["Ag", "4a", 0, 0, 0], ["Ga", "4b", 0, 0, 0.5], ["S", "8d", 0.2893, 0.25, 0.125]], "relaxed_in": "r²SCAN", "starting_structure": "a calculated one from the Materials Project"}, "ground_state": {"method": "r²SCAN", "program": "dft", "energy_above_hull_meV_per_atom": 0, "magnetic_order": "none"}, "notes_on_the_results": {"notes": ["The k-points, the basis and the real-space grids leave an error of up to about 12% of the largest entry of χ⁽²⁾. That is the program's own bound, whose part from the k-points was 2 to 25 times the true error in our tests.", "The remaining notes are on the crystal's structure and ground state.", "The crystal's relaxation began in space group Cc with 8 atoms in the primitive cell, and ended within 0.03 Å of the higher symmetry of space group I-42d."]}, "run_times": {"this_property": ["r²SCAN DFPT Raman tensors and χ⁽²⁾ with their ground state (8 atoms, 4×4×4 k-mesh, 6×6×6 k-mesh for the field's response in a reduced basis): 5.9 min on 16 vCPUs (AMD EPYC)."]}}